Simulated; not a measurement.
{"formula": "PbLuF5", "space_group": "C2/c", "property": "refractive index and optical absorption", "method": {"name": "r²SCAN with spin–orbit coupling, by independent particles, with the shift that would give HSE06's gap without the coupling, and without excitons, local fields or phonons", "program": "dft", "known_error": "In our tests it missed 15 measured gaps of compounds of Tl, Pb or Bi by 0.4 eV on average, mostly too low, and eight refractive indices were 4% too high."}, "notes": ["Each transition is smeared by 0.1 eV, which limits how well an onset is placed.", "r²SCAN puts lutetium's filled 4f level too high, so it may form the valence top here or mix into it, where a real crystal's doesn't.", "In our tests on five halides of Tl or Pb, HSE06's gap with the coupling was 0.4 to 1.0 eV narrower than the measured one.", "The remaining notes are on the crystal's structure and ground state.", "Without spin–orbit coupling, the gap in r²SCAN of a halide of Tl or Pb is typically about 10% too narrow.", "With spin–orbit coupling a gap in r²SCAN is usually too narrow, so it needn't be nearer the real one than the gap without."], "structure": {"cell": {"a": 4.274, "b": 15.666, "c": 5.698, "beta": 93.03}, "sites": [["Pb", "4e", 0, 0.1748, 0.25], ["Lu", "4e", 0, 0.4254, 0.25], ["F", "4e", 0, 0.8801, 0.25], ["F", "8f", 0.0097, 0.3128, 0.0072], ["F", "8f", 0.2304, 0.4641, 0.5967]], "relaxed_in": "r²SCAN", "starting_structure": "a calculated one, made by putting other elements into a structure from the Materials Project or the Crystallography Open Database and relaxing it with the learned potential PET-OMat"}, "values": {"refractive_index_at_long_wavelengths": 1.74, "electronic_permittivity": 3.02, "refractive_index_at_589_nm": 1.76, "refractive_index_at_589_nm_by_polarisation": {"at 41° from a": 1.75, "along b": 1.76, "at 44° from c": 1.77}, "birefringence_at_long_wavelengths": 0.017, "birefringence_at_589_nm": 0.017, "abbe_number": 47, "onset_of_direct_absorption_at_1_per_μm_eV": 6.03, "onset_above_band_gap_eV": 0.16, "onset_of_direct_absorption_at_10_per_μm_eV": 6.32, "direct_absorption_at_589_nm_per_μm": 0, "efficiency_of_an_ideal_solar_cell_0.5_μm_thick_by_direct_absorption_percent": 0.0}, "ground_state": {"method": "r²SCAN", "program": "dft", "energy_above_hull_meV_per_atom": 12, "magnetic_order": "none"}, "notes_on_the_results": {"notes": ["Every transition is moved up by 1.02 eV, which without the coupling would make the least direct gap 6.75 eV, as in HSE06. The coupling narrows r²SCAN's least direct gap by 0.74 eV, to 4.99 eV, which the shift makes 6.01 eV. It narrows r²SCAN's band gap by 0.65 eV, and the same change turns the 6.52 eV in HSE06 into 5.87 eV.", "Some polarisation reaches 1 per μm at 6.01 eV, and at 6.18 eV all of them do, a spread of 0.17 eV. The first polarisation lies perpendicular to the ab plane and the last along a, 88° apart.", "Up to 13 eV, the mean ε₂, smoothed by 0.1 eV, has peaks of 3.5 at 6.9 eV, 3.4 at 8.5 eV, 3.2 at 10.3 eV and 2.7 at 11.9 eV.", "Without the coupling, by the same functional and shift, absorption would reach 1 per μm at 6.75 eV, which is 0.23 eV above its band gap of 6.52 eV; the spread between polarisations would be 0.31 eV; the index at 589 nm would be 1.74; the Abbe number would be 53.9; a film's efficiency would be 0.0%.", "HSE06's own gap with the coupling is 6.02 eV, where this spectrum takes 5.87."]}, "run_times": {"this_property": ["r²SCAN single point, 2 runs (14 atoms): 8 s (48 k-points) and 21 s (216 k-points) on 4 vCPUs (AMD EPYC).", "HSE06 single point with band energies (14 atoms, 36 k-points, bands at 8 k-points): 25 s on 16 vCPUs (AMD EPYC).", "r²SCAN+SOC single point with band energies (14 atoms, 48 k-points, with a search for the band edges over many further k-points): 13 s on 16 vCPUs (AMD EPYC).", "r²SCAN+SOC single point with independent-particle optics (14 atoms, 72 k-points, 1,944-point k-mesh for the optics, 258 bands): 9.2 min on 16 vCPUs (AMD EPYC).", "r²SCAN single point with independent-particle optics (14 atoms, 72 k-points, 1,944-point k-mesh for the optics, 129 bands): 58 s on 16 vCPUs (AMD EPYC).", "r²SCAN single point with independent-particle optics (14 atoms, 108 k-points, 129 bands, k·p interpolation between the k-points): 63 s on 4 vCPUs (AMD EPYC).", "Together these used 3.0 vCPU-hours."]}}